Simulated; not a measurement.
{"formula": "Na2YCl5", "space_group": "Cmcm", "property": "band gap", "method": {"name": "HSE06, without phonons or spin–orbit coupling, but for the values that name the coupling", "program": "dft"}, "notes": ["Coordinates of k are in the reciprocal axes of the conventional cell."], "caution": "The crystal's structure or ground state is in some doubt; see the notes after the results.", "values": {"band_gap_eV": 5.95, "gap_type": "indirect", "valence_top_at": "Γ", "conduction_bottom_at": "zone-boundary point k = (0, 1, 0.5)", "least_direct_gap_eV": 6.03, "least_direct_gap_at": "Γ", "band_gap_with_spin_orbit_eV": 5.95}, "structure": {"cell": {"a": 5.301, "b": 13.236, "c": 13.337}, "sites": [["Na", "8f", 0, 0.1481, 0.0565], ["Y", "4c", 0, 0.81, 0.25], ["Cl", "4c", 0, 0.2713, 0.25], ["Cl", "8f", 0, 0.0467, 0.6207], ["Cl", "8f", 0, 0.3121, 0.5906]], "relaxed_in": "r²SCAN+rVV10", "starting_structure": "a calculated one from the Alexandria database"}, "ground_state": {"method": "r²SCAN+rVV10", "program": "dft", "energy_above_hull_meV_per_atom": 54, "band_gap_eV": 5.02, "magnetic_order": "none"}, "notes_on_the_results": {"notes": ["Spin–orbit coupling doesn't change the gap in r²SCAN on this structure, and so is taken not to change HSE06's.", "The remaining notes are on the crystal's structure and ground state.", "Another structure of this formula, one built by analogy with a form of Na₂GdCl₅, in space group Pnma, lies 54 meV per atom below the crystal."], "on_the_method": {"known_error": "In our tests on ten ionic halides to which it gave 4 to 6 eV, HSE06 was 1.1 to 2.6 eV narrower than the measured band gap."}}, "run_times": {"this_property": ["HSE06 single point with band energies (16 atoms, 12 k-points, bands at 3 k-points): 8 s on 16 vCPUs (AMD EPYC).", "r²SCAN single point, 2 runs (16 atoms): 18 s (24 k-points) and 28 s (80 k-points) on 4 vCPUs (Intel Xeon).", "r²SCAN single point with band energies, 2 runs (16 atoms, 24 k-points): 11 s (bands at 54 k-points) and 17 s (bands at 36 k-points) on 16 vCPUs (Intel Xeon).", "r²SCAN single point with band energies (16 atoms, 24 k-points, bands at 16 k-points): 28 s on 4 vCPUs (Intel Xeon).", "r²SCAN+SOC single point with band energies (16 atoms, 24 k-points, with a search for the band edges over many further k-points): 24 s on 16 vCPUs (Intel Xeon).", "Together these used 21 vCPU-minutes.", "Of these, the runs added for a study of the band edges with spin–orbit coupling (methods run: r²SCAN, r²SCAN+SOC) used 19 vCPU-minutes.", "A calculation may also rest on runs that weren't added for it."]}}